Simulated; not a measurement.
{"formula": "Pd4GeSi3", "space_group": "Pm", "property": "relaxed structure and formation energy", "method": {"name": "r²SCAN", "program": "dft", "known_error": "On alloys and other crystals with few anions or none in our tests, it missed measured formation enthalpies by 0.05 eV per atom and volumes by 1.5% on average. Its competing phases and elements may have used any of our builds. Put on one zero, their energies agreed within 0.13 meV per atom in nine of ten, but about one magnetic run in fifty ended in another state."}, "notes": ["A learned potential took the relaxation's first steps, and DFT finished it. No distortion of lower symmetry was looked for, except any that an order of spins or orbitals brings, so the crystal may be unstable against one.", "The hull is built from a list of measured and predicted phases of these elements, in the same method. Most of those were relaxed by a learned potential and then loosely by DFT, which in a few left the potential's cell as it was.", "In our tests the cohesive energies of 22 transition metals missed by 0.4 eV per atom on average, and a compound carries its elements' errors in proportion.", "The states at the Fermi level are averaged over about 0.1 eV.", "A label such as Pd1 counts that element's sites, in the structure's order.", "The formation energy is relative to fcc Pd (ferromagnetic in r²SCAN, unlike the real metal; the moments lower that metal by about 10 meV per Pd atom), diamond Ge and diamond Si.", "Our list of phases has no other structure of this formula, so none was compared."], "values": {"formation_energy_eV_per_atom": -0.482, "energy_above_hull_meV_per_atom": 30, "cohesive_energy_eV_per_atom": 4.77, "band_gap_eV": 0.0, "states_at_fermi_level_per_eV_per_atom": 0.25, "unenhanced_sommerfeld_coefficient_mJ_per_K2_per_mol_of_atoms": 0.59, "density_g_per_cm3": 8.0, "volume_Å3_per_atom": 15.11, "magnetic_order": "none", "dimensions_of_bonding": 3, "is_polar": true, "nearest_neighbours_Å": {"Pd–Si": 2.43, "Pd–Ge": 2.51}, "neighbours": {"Pd1 and Pd2": "5 Si at 2.43 to 2.61 Å, 1 Ge at 2.51 to 2.58 Å and 4 Pd at 2.87 to 2.99 Å", "Pd3": "4 Si (1 at 2.43, 2 at 2.57 and 1 at 2.61 Å), 2 Ge at 2.52 Å and 4 Pd (1 at 2.84, 2 at 2.88 and 1 at 2.99 Å)", "Pd4": "4 Si (1 at 2.44, 2 at 2.46 and 1 at 2.55 Å), 2 Ge at 2.64 Å and 4 Pd (1 at 2.84 and 3 at 2.99 Å)", "Ge": "6 Pd at 2.51 to 2.64 Å and 2 Si at 2.82 Å", "Si1": "6 Pd at 2.43 to 2.57 Å and 2 Si at 2.81 Å", "Si2": "6 Pd at 2.44 to 2.61 Å and 2 Ge at 2.82 Å", "Si3": "6 Pd at 2.43 to 2.61 Å and 2 Si at 2.81 Å"}, "shortest_distances_of_other_pairs_Å": {"Ge–Ge": 3.48}, "lowest_mixture_of_other_formulas": [{"formula": "Pd2Si", "space_group": "P-62m", "share_of_atoms": 0.75, "formation_energy_eV_per_atom": -0.683, "structure_is_from": "the Materials Project"}, {"formula": "Ge", "share_of_atoms": 0.125}, {"formula": "Si", "share_of_atoms": 0.125}], "energy_above_that_mixture_meV_per_atom": 30}, "structure": {"cell": {"a": 5.63, "b": 3.477, "c": 6.175, "beta": 90.06}, "sites": [["Pd", "1a", 0, 0, 0], ["Pd", "1a", 0.4939, 0, 0.8867], ["Pd", "1b", 0.0093, 0.5, 0.3717], ["Pd", "1b", 0.4959, 0.5, 0.4936], ["Ge", "1a", 0.8231, 0, 0.6137], ["Si", "1a", 0.3223, 0, 0.2614], ["Si", "1b", 0.1808, 0.5, 0.7642], ["Si", "1b", 0.6801, 0.5, 0.1167]], "relaxed_in": "r²SCAN", "before_relaxation": {"source": "a calculated one from the Open Quantum Materials Database", "space_group": "Pm", "cell": {"a": 5.716, "b": 3.453, "c": 6.262, "beta": 90.08}, "sites": [["Pd", "1a", 0, 0, 0], ["Pd", "1a", 0.4938, 0, 0.8869], ["Pd", "1b", 0.0125, 0.5, 0.3714], ["Pd", "1b", 0.4972, 0.5, 0.4934], ["Ge", "1a", 0.8236, 0, 0.6155], ["Si", "1a", 0.3226, 0, 0.2596], ["Si", "1b", 0.1834, 0.5, 0.7628], ["Si", "1b", 0.6824, 0.5, 0.1186]]}}, "notes_on_the_results": {"notes": ["The relaxed crystal is itself among the listed phases, one from OQMD.", "No lower state came from starting with parallel spins."]}, "run_times": {"relaxation_and_ground_state": ["The learned potential PET-MAD, first guess at the structure, which DFT may not use (8 atoms): 17 s on 4 vCPUs (AMD EPYC).", "r²SCAN single point, 4 runs (8 atoms): from 15 s (280 k-points, light settings) to 28 s (280 k-points, spin-polarised, light settings) on 4 vCPUs (AMD EPYC), summing to 82 s.", "r²SCAN single point (8 atoms, 672 k-points): 13 s on 16 vCPUs (AMD EPYC).", "r²SCAN relaxation, 2 runs (8 atoms): 23 s (320 k-points, 5 steps) and 23 s (672 k-points, 4 steps) on 16 vCPUs.", "r²SCAN single point with band energies (8 atoms, 360 k-points, bands at 492 k-points): 16 s on 16 vCPUs (AMD EPYC).", "Together these used 27 vCPU-minutes."]}}